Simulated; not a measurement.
{"material": "amorphous Si₃₄Ga₂₀Te₃₀Se₁₆", "nominal_atomic_percent": {"Ga": 20.0, "Se": 16.0, "Si": 34.0, "Te": 30.0}, "how_its_cells_were_made": "A learned potential (a NEP) cooled 6 melts of about 100 atoms (starting temperature 1200 K) at 0.7 K/ps, under 0.3 GPa, and another, PET-MAD, annealed them. VASP, in r²SCAN+rVV10 without spin, then relaxed each glass's atoms and volume at 0 K. The melts were cooled under a load, which was chosen to bring six trial glasses near their measured densities. So fast a quench leaves more disorder than a real glass has, and the composition may really crystallise or unmix.", "cell": "Number 2 of 6. One cell's values scatter about the glass's.", "atoms_in_the_cell": {"Ga": 20, "Se": 16, "Si": 34, "Te": 30}, "structure": {"method": "A learned potential's quench, last relaxed in r²SCAN+rVV10 by our DFT code.", "cubic_cell_side_angstrom": 14.103, "positions_angstrom": {"Ga": [[12.99, 5.36, 12.62], [3.49, 3.63, 1.84], [12.64, 0.23, 12.16], [1.7, 9.98, 11.73], [1.69, 7.16, 0.72], [8.31, 6.92, 11.85], [11.33, 3.18, 1.94], [9.38, 10.77, 7.52], [8.8, 13.98, 10.35], [5.83, 13.56, 13.56], [2.37, 8.35, 5.03], [7.03, 10.77, 10.51], [9.44, 12.14, 1.86], [7.29, 4.03, 9.22], [2.31, 11.01, 0.66], [3.28, 8.16, 9.11], [11.08, 0.99, 4.87], [11.29, 0.43, 8.71], [2.82, 0.19, 0.14], [8.04, 0.77, 2.98]], "Se": [[6.9, 1.51, 10.33], [1.96, 1.62, 1.98], [9.36, 13.27, 7.97], [9.3, 5.72, 9.86], [0.44, 8.81, 6.54], [0.75, 2.04, 11.56], [9.98, 5.65, 4.87], [6.03, 13.36, 7.54], [13.19, 0.11, 4.3], [3.97, 3.83, 10.42], [1.62, 6.83, 10.33], [11.49, 2.28, 7.04], [3.19, 1.08, 8.9], [9.61, 2.58, 3.55], [6.51, 8.64, 11.6], [12.52, 1.36, 0.82]], "Si": [[0.32, 3.34, 9.61], [5.54, 7.54, 9.8], [2.53, 4.63, 3.79], [5.93, 1.18, 6.35], [8.74, 6.6, 3.12], [5.75, 6.98, 6.32], [13.77, 1.81, 7.74], [5.97, 4.8, 5.44], [3.51, 7.37, 6.88], [0.6, 3.75, 13.16], [10.19, 6.82, 1.16], [12.9, 7.79, 5.38], [0.47, 1.45, 5.51], [13.24, 4.26, 2.87], [1.76, 6.87, 3.2], [12.36, 7.68, 1.57], [3.72, 1.74, 6.69], [5.68, 5.29, 10.49], [5.87, 8.44, 4.49], [0.14, 2.84, 1.13], [9.68, 9.5, 5.42], [7.1, 7.78, 8.05], [12.56, 9.98, 2.06], [10.61, 7.43, 6.19], [13.51, 6.63, 3.32], [0.58, 3.58, 4.55], [2.56, 5.32, 7.18], [6.74, 5.24, 3.18], [8.08, 8.84, 3.79], [13.63, 7.42, 13.72], [2.18, 4.84, 9.4], [5.23, 0.17, 9.49], [9.45, 7.4, 8.26], [3.74, 3.95, 5.73]], "Te": [[11.96, 10.28, 4.55], [9.01, 11.86, 11.76], [10.63, 9.35, 9.33], [10.47, 1.83, 10.77], [4.21, 10.31, 4.64], [4.55, 1.64, 13.03], [6.75, 10.29, 7.9], [11.65, 11.8, 0.62], [5.65, 0.73, 3.95], [2.82, 4.93, 13.69], [6.15, 3.39, 1.57], [9.78, 8.39, 13.33], [0.86, 10.45, 2.76], [2.47, 14.05, 5.45], [7.62, 3.15, 6.66], [2.48, 10.6, 9.37], [1.16, 12.64, 13.04], [4.96, 12.38, 11.25], [12.48, 4.84, 10.1], [0.05, 5.1, 6.54], [13.35, 9.41, 12.2], [10.55, 4.64, 13.98], [5.16, 7.07, 2.46], [3.33, 8.92, 13.55], [4.34, 12.54, 1.48], [9.38, 13.04, 4.43], [8.31, 0.07, 0.45], [6.77, 5.05, 12.73], [7.55, 10.39, 1.89], [13.65, 13.55, 8.75]]}}, "density": {"method": "The volume that VASP's r²SCAN+rVV10 gave after the learned potential's quench.", "known_error": "It was about 4% under the measured density in 32 chalcogenide glasses and films.", "g_per_cm3": 4.4}, "thermal_conductivity": {"method": "Calculated by the harmonic theory of Allen and Feldman, in r²SCAN+rVV10 without spin, by our plane-wave PAW DFT code. That relaxed the cell's atoms again at its volume, to 0.003 eV/Å, and found its force constants by perturbation theory, at 420 eV and Γ. They were interpolated to 4×4×4 wavevectors, with the long-ranged forces of the Born charges. A mode's diffusivity sums its couplings to the others by the heat flux, and we gave that sum's delta function a Gaussian's standard deviation of 0.5 meV, which is four spacings of the lower half of the modes. The modes have Bose–Einstein statistics, and the structure is frozen at every temperature. Anharmonicity, the long free paths of sound waves, any electrons' heat and a film's interfaces are left out.", "known_error": "It usually reads low, and it failed its check on changes. For about 35 chalcogenide glasses and films at room temperature, it gave a median of about 0.75 of the measured value, and 0.6 to 1.15 for eight in ten. Most bulk selenides read about 0.7, as did Ge₂Sb₂Te₅, the best-measured film, while one laboratory's films and two Te-rich glasses mostly read high. It followed the changes among bulk Ge–Ga–Se glasses, but among like tellurides it did worse than assuming none. Other temperatures are unchecked, and many such glasses soften or crystallise below 600 K.", "at_300_k_w_per_m_k": 0.171, "along_x_y_and_z_at_300_k_w_per_m_k": [0.192, 0.155, 0.165], "by_temperature_w_per_m_k": {"100 K": 0.148, "150 K": 0.161, "200 K": 0.166, "250 K": 0.169, "300 K": 0.171, "400 K": 0.173, "500 K": 0.173, "600 K": 0.174}}, "dielectric_response": {"method": "Perturbation theory in r²SCAN+rVV10 by our DFT code, on one shifted k-point, with the ions' part from the harmonic modes at Γ. One soft mode can dominate that part in a cell.", "known_error": "These weren't checked against measurements, and defect levels in a quenched cell's gap can inflate them. In 99 chalcogenide cells the electronic constant was a median 6% above that of a method in VASP, and the static one 9%. In this cell, the program warned that the k-points may be too few for this response.", "electronic_dielectric_constant": 10.2, "static_dielectric_constant": 14.4, "mean_born_charges_e": {"Ga": 2.28, "Se": -1.81, "Si": 0.77, "Te": -1.43}}, "run_times": ["r²SCAN+rVV10 relaxation, perturbation theory with a field and Allen–Feldman sums in our DFT code (100 atoms): 3,708 s on 16 vCPUs (AMD EPYC)."]}